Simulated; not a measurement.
{"formula": "IrSn4", "space_group": "I4_1/acd", "property": "Mössbauer parameters", "of": {"nucleus": "119Sn"}, "method": {"name": "r²SCAN", "program": "dft", "known_error": "In our tests its isomer shifts missed 27 measured ones by 0.12 mm/s on average, and its splittings were typically a quarter off, and too large for tin(II)."}, "notes": ["The parameters are for atoms at rest. Velocities are for the γ ray of 23.87 keV. The splitting has the sign of eQVzz, for the excited level's tabulated quadrupole moment Q of −132 mb (Stone, IAEA, INDC(NDS)-0833, 2021).", "The isomer shift is against CaSnO₃ or SnO₂, from the density at the nucleus by a straight line that is fitted to the measured shifts of 27 sites. How well it ranks similar crystals hasn't been tested.", "Spin–orbit coupling is left out, which can move the gradients at and beside Ir and Sn. In our tests it moved some heavy elements' by next to nothing, and Bi's in Bi₂Se₃ by over half.", "The remaining notes are on the crystal's structure and ground state.", "A real form can lie above another if it is made at high pressure or temperature. DFT can also misrank two forms, as r²SCAN puts rutile above anatase, and hcp Co above bcc.", "r²SCAN puts grey tin, the reference for Sn, about 0.1 eV per atom too far below white tin, the metal (against the real difference in Mehl et al., arXiv:2010.07168). So a metal's formation energy can be about 0.1 eV too high for each Sn atom, as our fit to measured intermetallics also finds, with a wide scatter. That changes its energy above the hull only where elemental Sn is a competing phase."], "caution": "The crystal's structure or ground state is in some doubt; see the notes after the results.", "values": {"sites": {"Sn": {"isomer_shift_mm_per_s": 2.19, "quadrupole_splitting_mm_per_s": -1.02, "Vzz_1e21_V_per_m2": 11.4, "asymmetry": 0.68, "Vzz_axis": "at 84° to its shortest bond (to Ir)"}}}, "structure": {"origin_choice": 2, "cell": {"a": 6.331, "c": 23.149}, "sites": [["Ir", "8b", 0, 0.25, 0.125], ["Sn", "32g", 0.1767, 0.0743, 0.4386]], "relaxed_in": "r²SCAN", "starting_structure": "a measured one from the Crystallography Open Database"}, "ground_state": {"method": "r²SCAN", "program": "dft", "energy_above_hull_meV_per_atom": 29, "magnetic_order": "none"}, "notes_on_the_results": {"notes": ["By Löwdin's projections, Sn's valence shell holds 1.50 s and 2.48 p electrons, of which the p orbital along the axis of Vzz holds 0.76 electrons, and the two across it 0.86 each on average. These counts move charge from anions to cations, so they compare only between sites with like neighbours, and to about 0.03 electron. In our tests an imbalance of under 0.2 electron followed the gradient poorly. In a few test crystals an s electron was worth about +3.6 mm/s of shift, and a p electron −0.4.", "The remaining notes are on the crystal's structure and ground state.", "Another structure of this formula, one built by analogy with a form of RhSn₄, in space group P3_121, lies 16 meV per atom below the crystal."]}, "run_times": {"this_property": ["r²SCAN single point with electric field gradients, 2 runs (20 atoms): 12 s (243 k-points) and 15 s (392 k-points) on 16 vCPUs (AMD EPYC).", "r²SCAN single point (20 atoms, 243 k-points): 19 s on 16 vCPUs (AMD EPYC).", "Together these used 12 vCPU-minutes."]}}